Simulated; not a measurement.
{"material": "Al0.75Sc0.25N with Y on 16.7% of the cation sites, as a (0001) film at +1% biaxial strain", "series": ["Wurtzites with 8 Y on cation sites, in a cell of 48 formula units, as a film at +1% strain: the host changes", "Al0.75Sc0.25N with 8 X on cation sites, in a cell of 48 formula units, as a film at +1% strain: the element X changes", "Al0.75Sc0.25N with n Y on cation sites, in a cell of 48 formula units, as a film at +1% strain: the number n changes", "Al0.75Sc0.25N with 8 Y on cation sites, in a cell of 48 formula units, as a film: the strain changes"], "method": "Plane-wave PAW DFT in our DFT code, with static nuclei, in a neutral periodic cell of 48 formula units, Al28Sc12Y8N48. Structures were searched with the learned potential PET-MAD, which also proposed the steps, and relaxed on r²SCAN+rVV10's forces at the k-point (¼, ¼, ¼). Values in r²SCAN, PBEsol and LDA are each relaxed again in that functional, on its own lattice, and HSE06's are single points on the r²SCAN+rVV10 structures. Energies, gaps and charges are taken on four k-points that include Γ, after a search for lower electronic states, which also tries spin in the main method, and in the others if the gap is narrow. A gap is between the last filled and the first empty level there, a defect's included. The smooth cutoff is centred at 570 eV, or 510 eV in HSE06. The film is a bulk cell with no surfaces, whose plane is held at this strain from the same composition's stress-free wurtzite phase (positive is tensile). Its height is free. The cations are in one fixed quasi-random arrangement. Coordinations are Hoppe's effective ones, with their weighted bond lengths. The layered structure is the wurtzite's own cell, relaxed with each column's mean buckling held at zero, so it needn't be a minimum. Two cells' levels are lined up by the mean electrostatic potential at their N atoms. There is no vibrational, surface or interface energy.", "known_errors": ["The checks against measurements give mean differences, for r²SCAN+rVV10 unless another method is named. Our marks were set beforehand. A value's is in brackets, and changes between compositions or stresses have to be within 50% of their size, with 80% going the right way.", "The lattice constant a, against AlScN and GaScN films: 0.8% off on 13 values (mark 1%); the changes are 31% off; 9 of 9 go the right way. This met our marks.", "The ratio c/a, against AlScN, AlBN, GaScN and ZnMgO films: 0.9% off on 20 values (mark 1.5%); the changes are 33% off; 12 of 12 go the right way. This met our marks.", "The HSE06 gap, against AlScN, AlBN, AlYN and ZnMgO films: 12% off on 13 values (mark 10%); the changes are 39% off; 7 of 8 go the right way. This missed our marks.", "The dopant's share past which rock salt is lower than wurtzite, against where it first appears in films: 33% off on 4 values (mark 25%). This missed our marks. It's 49% against 35 to 40% in AlScN, 37% against 58% in ZnMgO, and 19% against 30% in AlCrN.", "Other dopants weren't checked, nor the effects of vacancies or strain.", "VASP's r²SCAN+rVV10 differs by 1% on 7 energies (of 339 meV per formula unit on average).", "In undoped crystals, on 33 energies (of 350 meV per formula unit on average), the differences from the RPA are 3% for r²SCAN+rVV10, 5% for r²SCAN, 9% for PBEsol, 6% for LDA and 4% for HSE06.", "A doped cell's stress-free phases are searched twice, the second time harder. So a lower form may remain.", "Another quasi-random arrangement of the dopants changed 36 energies between phases by 5% on average, and 27 meV per formula unit at most."], "energy_over_the_wurtzite_phase_meV_per_formula_unit": {"layered hexagonal (held flat)": {"r²SCAN+rVV10": 185.1, "r²SCAN": 194.8, "PBEsol": 142.7, "LDA": 138.2, "HSE06": 181.4, "methods_agree_on_the_sign": "yes"}}, "lowest_of_these": {"r²SCAN+rVV10": "wurtzite", "r²SCAN": "wurtzite", "PBEsol": "wurtzite", "LDA": "wurtzite", "HSE06": "wurtzite"}, "changes": {"from": "Al0.75Sc0.25N with Y on 16.7% of the cation sites, as a (0001) film at 0% biaxial strain", "the layered hexagonal (held flat) phase's energy over the wurtzite phase's, in meV per formula unit": {"r²SCAN+rVV10": -51.8, "r²SCAN": -51.6, "PBEsol": -49.2, "LDA": -49.7, "HSE06": -51.5, "methods_agree_on_the_sign": "yes"}, "the wurtzite phase's gap, in eV": {"r²SCAN+rVV10": -0.09, "r²SCAN": -0.09, "PBEsol": -0.11, "LDA": -0.13, "HSE06": -0.08, "methods_agree_on_the_sign": "yes"}, "the wurtzite phase's last filled and first empty levels, in eV": {"HSE06": [0.03, -0.05]}}, "phases": {"wurtzite": {"search": "PET-MAD relaxed 17 starts, of which 17 kept this phase, and r²SCAN+rVV10 refined 1.", "r²SCAN+rVV10": {"a_A": 3.385, "c_A": 4.991, "c_over_a": 1.474, "mean_u": 0.4064, "least_and_most_buckling_of_a_column_A": [0.23, 0.63], "volume_per_cation_site_A3": 24.76, "by_element": {"Al": {"coordination": 3.9, "bond_A": 1.923, "bader_charge_e": 2.48}, "Y": {"coordination": 4.1, "bond_A": 2.229, "bader_charge_e": 1.97}, "Sc": {"coordination": 4.0, "bond_A": 2.106, "bader_charge_e": 1.89}, "N": {"coordination": 3.6, "bond_A": 1.98, "bader_charge_e": -2.25}}, "mean_stress_in_the_plane_GPa": 2.3}, "r²SCAN": {"a_A": 3.388, "c_A": 5.012}, "PBEsol": {"a_A": 3.392, "c_A": 4.95}, "LDA": {"a_A": 3.368, "c_A": 4.892}, "gap_eV": {"r²SCAN+rVV10": 3.25, "r²SCAN": 3.29, "PBEsol": 2.77, "LDA": 2.71, "HSE06": 4.09}}, "layered hexagonal (held flat)": {"r²SCAN+rVV10": {"a_A": 3.385, "c_A": 4.602, "c_over_a": 1.36, "mean_u": 0.5, "least_and_most_buckling_of_a_column_A": [0.0, 0.0], "volume_per_cation_site_A3": 22.83, "by_element": {"Al": {"coordination": 3.6, "bond_A": 1.897, "bader_charge_e": 2.5}, "Y": {"coordination": 4.5, "bond_A": 2.202, "bader_charge_e": 1.94}, "Sc": {"coordination": 4.4, "bond_A": 2.081, "bader_charge_e": 1.86}, "N": {"coordination": 3.6, "bond_A": 1.963, "bader_charge_e": -2.25}}, "mean_stress_in_the_plane_GPa": -14.7}, "r²SCAN": {"a_A": 3.388, "c_A": 4.624}, "PBEsol": {"a_A": 3.392, "c_A": 4.563}, "LDA": {"a_A": 3.368, "c_A": 4.512}, "gap_eV": {"r²SCAN+rVV10": 1.66, "r²SCAN": 1.7, "PBEsol": 1.23, "LDA": 1.16, "HSE06": 2.36}, "last_filled_and_first_empty_levels'_shifts_from_the_wurtzite_phase_eV": {"HSE06": [1.14, -0.59]}}}, "r²SCAN+rVV10_structure_of_the_wurtzite_phase": {"cell_A": [[10.155, 0.0, 0.0], [0.0, 11.726, 0.0], [0.0, 0.0, 9.982]], "fractional_positions": {"Al": "0.0017 0.0032 0.0057; 0.1625 0.2465 0.0158; 0.9923 0.1563 0.2500; 0.1675 0.4113 0.2474; 0.9945 0.0013 0.5038; 0.9971 0.1537 0.7568; 0.0029 0.4877 0.0125; 0.1593 0.9247 0.2581; 0.0082 0.5107 0.5035; 0.1616 0.7565 0.5121; 0.9965 0.6758 0.7612; 0.1581 0.9224 0.7501; 0.3443 0.1662 0.2588; 0.5031 0.4052 0.2648; 0.5148 0.2485 0.5017; 0.3339 0.4948 0.0205; 0.4970 0.7557 0.0088; 0.5017 0.9223 0.2526; 0.4908 0.7534 0.5007; 0.4914 0.9182 0.7605; 0.8445 0.2417 0.0062; 0.6679 0.1686 0.2475; 0.8332 0.2395 0.5002; 0.6755 0.1587 0.7614; 0.8312 0.7598 0.0122; 0.8340 0.9305 0.2485; 0.6644 0.4951 0.5037; 0.8455 0.9199 0.7657", "Y": "0.1615 0.2454 0.4783; 0.1706 0.4186 0.7558; 0.0080 0.6687 0.2302; 0.6666 0.0111 0.5044; 0.8459 0.4025 0.7306; 0.6673 0.4952 0.9919; 0.8373 0.7534 0.4877; 0.6659 0.6806 0.7464", "Sc": "0.1656 0.7576 0.9793; 0.3220 0.0003 0.0070; 0.4959 0.2491 0.9953; 0.3331 0.9893 0.4862; 0.3291 0.1594 0.7416; 0.4963 0.4090 0.7298; 0.3319 0.6801 0.2394; 0.3348 0.5096 0.4748; 0.3337 0.6723 0.7432; 0.6686 0.9974 0.9878; 0.8354 0.4025 0.2568; 0.6554 0.6694 0.2430", "N": "0.0023 0.0018 0.1949; 0.1676 0.2420 0.2153; 0.9773 0.1533 0.4371; 0.1555 0.4294 0.4420; 0.9983 0.9992 0.6970; 0.1472 0.2356 0.7009; 0.0023 0.1633 0.9526; 0.1701 0.4138 0.9822; 0.0081 0.4819 0.1994; 0.1769 0.7791 0.1831; 0.0230 0.6638 0.4514; 0.1458 0.9136 0.4495; 0.0055 0.5279 0.6934; 0.1538 0.7610 0.7149; 0.9842 0.6575 0.9646; 0.1509 0.9296 0.9381; 0.3307 0.0048 0.2237; 0.5009 0.2481 0.2050; 0.3621 0.1654 0.4517; 0.5117 0.4067 0.4590; 0.3283 0.9872 0.7031; 0.5191 0.2306 0.6959; 0.3170 0.1709 0.9537; 0.4745 0.4161 0.9411; 0.3388 0.4876 0.2180; 0.4965 0.7696 0.1956; 0.3248 0.6901 0.4564; 0.5021 0.9026 0.4386; 0.3405 0.5084 0.6795; 0.4891 0.7722 0.6889; 0.3452 0.6570 0.9670; 0.4880 0.9080 0.9490; 0.6627 0.0066 0.2080; 0.8356 0.2308 0.1941; 0.6721 0.1911 0.4336; 0.8406 0.4156 0.4743; 0.6675 0.9928 0.7381; 0.8345 0.2130 0.6877; 0.6822 0.1749 0.9485; 0.8578 0.3991 0.9605; 0.6570 0.4880 0.2144; 0.8236 0.7706 0.2077; 0.6413 0.6549 0.4619; 0.8460 0.9317 0.4354; 0.6645 0.4964 0.7021; 0.8540 0.7680 0.7113; 0.6659 0.6881 0.9766; 0.8509 0.9152 0.9566"}}, "run_times": ["one phase's search with PET-MAD, and its r²SCAN+rVV10 relaxations in our DFT code, 2 runs (96 atoms): 200 to 244 s each on 8 vCPUs (AMD EPYC).", "one phase's r²SCAN+rVV10 relaxations in our DFT code as a clamped film, with starts and steps from PET-MAD (96 atoms): 357 s on 8 vCPUs (Intel Xeon).", "one route's r²SCAN+rVV10 relaxations and elastic bands in our DFT code, with starts and steps from PET-MAD (96 atoms): 778 s on 8 vCPUs (AMD EPYC).", "r²SCAN+rVV10 single points in our DFT code, with a search for lower electronic states and Bader charges (96 atoms): 1,034 s on 8 vCPUs (Intel Xeon).", "the phases, bands and saddle relaxed again in r²SCAN, in our DFT code, with steps from PET-MAD (96 atoms): 1,424 s on 8 vCPUs (Intel Xeon).", "r²SCAN single points in our DFT code, with a search for lower electronic states (96 atoms): 524 s on 8 vCPUs (Intel Xeon).", "the phases, bands and saddle relaxed again in PBEsol, in our DFT code, with steps from PET-MAD (96 atoms): 1,504 s on 8 vCPUs (Intel Xeon).", "PBEsol single points in our DFT code, with a search for lower electronic states (96 atoms): 129 s on 8 vCPUs (Intel Xeon).", "the phases, bands and saddle relaxed again in LDA, in our DFT code, with steps from PET-MAD (96 atoms): 1,025 s on 8 vCPUs (Intel Xeon).", "LDA single points in our DFT code, with a search for lower electronic states (96 atoms): 180 s on 8 vCPUs (Intel Xeon).", "HSE06 single points in our DFT code, with a search for lower electronic states (96 atoms): 27 s on one H100."]}